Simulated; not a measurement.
{"material": "amorphous La₀.₉Zr₀.₁O₁.₅₅ on GaAs", "family": "amorphous insulators on silicon, germanium and other cubic channels", "design": {"channel": "GaAs", "host": "La", "guest": "Zr", "share": 0.1, "nitrogen": 0}, "what": "one cell of amorphous La₀.₉Zr₀.₁O₁.₅₅", "formula": "La32Zr4O56", "method": "Quenched from the melt with the learned potential PET-MAD, which also gave the vibrations, and relaxed with its cell in r²SCAN (our DFT code). The gap with vibrations is from one snapshot, so its difference from the gap at rest is noisy. A gap is at Γ. It passes over one filled level for every 20 anions, and up to as many empty ones that are spread over fewer than ten atoms. The optical permittivity is from r²SCAN in VASP.", "check_against_measurements": {"summary": "This method failed its check, against internal photoemission from one group on 12 channels and photoemission from seven groups on silicon. Between channels, a change in the insulator's conduction edge over the channel's valence edge was 0.68 eV off (root mean square), where 0.5 was allowed and predicting no change gives 0.70. A change of insulator was 0.69 eV off for electrons, against 0.64, and 0.87 for holes, against 0.92. Without silica, both were about twice as far off as predicting no change. Against internal photoemission, the conduction edges of insulators other than silica lay 0.5 eV too low on silicon, on average, and 0.5 eV too high on germanium. Barriers for holes were 0.7 eV too high on average, and Al₂O₃'s and HfO₂'s on silicon 0.9 to 2.3 eV too high. Nine of the alloy channels weren't compared, SiGe among them. The channel's gap, which the barrier for electrons subtracts, is unchecked, as are the density, the permittivity and the bonds.", "properties": {}}, "caveats": ["By our own rule, a cell is partly crystallised if its cations' strongest Bragg peak is over half a perfect crystal's. Glassy ones have 0.15 to 0.4 of it, and some lie between.", "The hybrid's gaps of these glasses can miss those of real films by about 2 eV either way. Silica's is 9.9 eV against a measured 8.9 (Afanas'ev and Stesmans, 2000)."], "quench_ps": 13.8, "partly_crystallised": false, "density_g_cm3": 6.049, "optical_permittivity_zz": 4.198, "gap_ev": {"r2scan": 4.115, "hse06": 5.117, "dielectric_dependent_pbe0": 5.762, "dielectric_dependent_pbe0_with_vibrations": 5.04}, "cations": {"La": {"anions_around": 6.75, "median_bond_angstrom": 2.489}, "Zr": {"anions_around": 6.0, "median_bond_angstrom": 2.099}}, "largest_force_left_ev_angstrom": 0.031, "structure_from_learned_potential": {"lattice_angstrom": [[11.735, 0.0, 0.0], [0.0, 11.735, 0.0], [0.0, 0.0, 11.735]], "sites_fractional": [["La", 0.7663, 0.0767, 0.0088], ["La", 0.7058, 0.3976, 0.9234], ["O", 0.0123, 0.6203, 0.481], ["O", 0.3997, 0.25, 0.3027], ["La", 0.3087, 0.8767, 0.6832], ["O", 0.0796, 0.4181, 0.1342], ["La", 0.2961, 0.6892, 0.3297], ["O", 0.9468, 0.883, 0.06], ["La", 0.9904, 0.3792, 0.7448], ["La", 0.0257, 0.0586, 0.2079], ["O", 0.4902, 0.7779, 0.0513], ["O", 0.6398, 0.1271, 0.6046], ["La", 0.9245, 0.6468, 0.8894], ["Zr", 0.0402, 0.9178, 0.9088], ["O", 0.8474, 0.3669, 0.6024], ["O", 0.3717, 0.6016, 0.5225], ["O", 0.252, 0.6976, 0.1145], ["La", 0.2405, 0.5778, 0.9117], ["O", 0.5789, 0.7531, 0.6852], ["O", 0.9309, 0.8608, 0.7931], ["Zr", 0.0961, 0.7726, 0.1179], ["O", 0.4465, 0.9185, 0.8381], ["O", 0.6516, 0.1145, 0.1775], ["O", 0.3237, 0.4358, 0.7611], ["O", 0.3128, 0.688, 0.7694], ["O", 0.8853, 0.1825, 0.1363], ["O", 0.0226, 0.1843, 0.6444], ["O", 0.099, 0.7628, 0.2937], ["Zr", 0.4306, 0.3578, 0.8774], ["O", 0.5666, 0.2392, 0.931], ["La", 0.4966, 0.2191, 0.124], ["La", 0.9903, 0.2968, 0.0093], ["La", 0.8784, 0.0907, 0.7323], ["La", 0.5439, 0.9234, 0.2016], ["La", 0.5752, 0.7227, 0.4282], ["La", 0.5509, 0.5923, 0.1143], ["O", 0.6443, 0.3934, 0.119], ["O", 0.1273, 0.2803, 0.8563], ["O", 0.1254, 0.3945, 0.5873], ["La", 0.7684, 0.8125, 0.6682], ["O", 0.6943, 0.904, 0.0641], ["La", 0.1812, 0.5872, 0.6053], ["La", 0.8105, 0.7751, 0.1601], ["O", 0.1975, 0.9581, 0.8362], ["O", 0.6233, 0.9641, 0.3963], ["O", 0.7798, 0.7469, 0.4805], ["O", 0.6141, 0.2944, 0.4039], ["O", 0.0866, 0.5553, 0.7858], ["O", 0.8964, 0.4563, 0.9153], ["La", 0.0327, 0.538, 0.2775], ["La", 0.9951, 0.2724, 0.47], ["O", 0.2212, 0.4871, 0.3363], ["O", 0.6105, 0.5247, 0.5225], ["O", 0.8149, 0.2403, 0.8591], ["O", 0.4484, 0.5214, 0.9474], ["O", 0.1095, 0.1816, 0.3385], ["O", 0.8424, 0.1601, 0.3932], ["O", 0.7225, 0.659, 0.9914], ["O", 0.8371, 0.6321, 0.7064], ["La", 0.8259, 0.5516, 0.5191], ["O", 0.7032, 0.9825, 0.8266], ["O", 0.642, 0.7364, 0.2462], ["La", 0.6531, 0.3239, 0.5988], ["La", 0.6131, 0.8109, 0.9022], ["Zr", 0.786, 0.005, 0.4202], ["O", 0.8897, 0.9222, 0.3144], ["O", 0.3675, 0.205, 0.8096], ["O", 0.343, 0.309, 0.0251], ["O", 0.1057, 0.7461, 0.94], ["O", 0.1787, 0.7915, 0.5537], ["La", 0.2582, 0.2607, 0.6571], ["O", 0.9679, 0.6533, 0.1198], ["La", 0.5304, 0.0858, 0.7711], ["O", 0.4258, 0.8304, 0.344], ["La", 0.754, 0.2932, 0.2657], ["O", 0.889, 0.4228, 0.3548], ["O", 0.1559, 0.938, 0.0792], ["O", 0.574, 0.4109, 0.7698], ["O", 0.131, 0.1842, 0.0998], ["La", 0.2229, 0.3101, 0.2247], ["La", 0.2349, 0.1391, 0.9459], ["La", 0.3284, 0.8702, 0.9935], ["La", 0.0072, 0.8137, 0.4656], ["O", 0.4669, 0.584, 0.2912], ["La", 0.445, 0.4272, 0.4101], ["O", 0.9753, 0.0754, 0.9144], ["O", 0.3897, 0.0464, 0.6134], ["O", 0.4292, 0.2938, 0.5612], ["O", 0.4089, 0.034, 0.0797], ["La", 0.4888, 0.1216, 0.4589], ["O", 0.8669, 0.9608, 0.5631], ["La", 0.4804, 0.5805, 0.6924]]}, "structure_after_r2scan": {"lattice_angstrom": [[12.154, 0.025, 0.081], [0.025, 10.789, -0.242], [0.081, -0.242, 11.951]], "sites_fractional": [["La", 0.7381, 0.1065, 0.0107], ["La", 0.7195, 0.4272, 0.9135], ["O", 0.9945, 0.6454, 0.4869], ["O", 0.3741, 0.2269, 0.3196], ["La", 0.3348, 0.8398, 0.6565], ["O", 0.9906, 0.332, 0.3282], ["La", 0.2877, 0.7098, 0.3179], ["O", 0.9596, 0.8414, 0.0517], ["La", 0.9962, 0.3729, 0.7412], ["La", 0.0092, 0.0421, 0.1811], ["O", 0.4966, 0.776, 0.0464], ["O", 0.6288, 0.0785, 0.5925], ["La", 0.9223, 0.6795, 0.868], ["Zr", 0.0804, 0.9234, 0.9142], ["O", 0.8533, 0.3751, 0.5967], ["O", 0.3663, 0.5951, 0.5423], ["O", 0.2635, 0.6849, 0.1051], ["La", 0.2261, 0.5445, 0.8846], ["O", 0.5262, 0.7874, 0.6089], ["O", 0.9691, 0.8785, 0.795], ["Zr", 0.1031, 0.7377, 0.1042], ["O", 0.4842, 0.8992, 0.8316], ["O", 0.6313, 0.1303, 0.1725], ["O", 0.3527, 0.4342, 0.763], ["O", 0.3347, 0.6979, 0.7997], ["O", 0.8732, 0.1957, 0.1319], ["O", 0.0406, 0.1722, 0.675], ["O", 0.0907, 0.767, 0.2756], ["Zr", 0.4643, 0.3617, 0.8744], ["O", 0.579, 0.2329, 0.938], ["La", 0.4834, 0.2442, 0.1423], ["La", 0.9889, 0.3217, 0.0243], ["La", 0.9002, 0.0701, 0.7597], ["La", 0.5453, 0.9286, 0.1854], ["La", 0.5653, 0.7262, 0.411], ["La", 0.5223, 0.577, 0.1132], ["O", 0.6543, 0.4082, 0.109], ["O", 0.1372, 0.337, 0.8929], ["O", 0.1613, 0.3377, 0.5356], ["La", 0.6976, 0.8679, 0.6518], ["O", 0.7062, 0.8996, 0.0652], ["La", 0.1733, 0.5633, 0.5572], ["La", 0.8088, 0.744, 0.1622], ["O", 0.2244, 0.9723, 0.8451], ["O", 0.6183, 0.9598, 0.3715], ["O", 0.7508, 0.792, 0.4782], ["O", 0.5963, 0.3063, 0.3768], ["O", 0.0917, 0.554, 0.7393], ["O", 0.9117, 0.4721, 0.8931], ["La", 0.0068, 0.5403, 0.3055], ["La", 0.971, 0.211, 0.4883], ["O", 0.2003, 0.5043, 0.3539], ["O", 0.6107, 0.5244, 0.5295], ["O", 0.843, 0.2403, 0.88], ["O", 0.541, 0.5411, 0.905], ["O", 0.0802, 0.0744, 0.3683], ["O", 0.7938, 0.1736, 0.4121], ["O", 0.7605, 0.6468, 0.9905], ["O", 0.7612, 0.6879, 0.7352], ["La", 0.8101, 0.583, 0.5305], ["O", 0.7141, 0.9877, 0.8282], ["O", 0.6318, 0.7258, 0.2255], ["La", 0.6617, 0.2963, 0.5665], ["La", 0.6367, 0.7864, 0.9115], ["Zr", 0.7733, 0.9885, 0.4156], ["O", 0.876, 0.9223, 0.2976], ["O", 0.3741, 0.2024, 0.8326], ["O", 0.3869, 0.3873, 0.024], ["O", 0.1187, 0.7297, 0.9264], ["O", 0.1995, 0.7886, 0.5114], ["La", 0.2761, 0.2358, 0.6648], ["O", 0.0099, 0.5808, 0.1106], ["La", 0.5304, 0.0854, 0.7755], ["O", 0.4178, 0.8623, 0.3483], ["La", 0.7555, 0.3231, 0.2679], ["O", 0.8157, 0.5325, 0.3347], ["O", 0.1622, 0.9305, 0.0729], ["O", 0.5951, 0.3664, 0.748], ["O", 0.1327, 0.2249, 0.1366], ["La", 0.1861, 0.2763, 0.3215], ["La", 0.2419, 0.1612, 0.9783], ["La", 0.3403, 0.848, 0.9668], ["La", 0.0348, 0.863, 0.4536], ["O", 0.4475, 0.5804, 0.2937], ["La", 0.4368, 0.4203, 0.4218], ["O", 0.0238, 0.0942, 0.9506], ["O", 0.3686, 0.0433, 0.6157], ["O", 0.4412, 0.2765, 0.5635], ["O", 0.4003, 0.061, 0.0686], ["La", 0.4679, 0.0817, 0.4524], ["O", 0.8799, 0.9959, 0.5535], ["La", 0.4949, 0.5745, 0.6899]]}, "run_times": ["r²SCAN and HSE06 on the channel's crystal in our DFT code (8 atoms): 46 s on 16 vCPUs (Intel Xeon).", "melt, quench and vibrations of the glass with PET-MAD, 6 runs (92 atoms): 1,346 to 2,226 s each on 4 vCPUs (AMD EPYC).", "r²SCAN relaxation of the glass in our DFT code, 6 runs (92 atoms): 296 to 988 s each on 16 vCPUs (AMD EPYC, Intel Xeon).", "levels of the glass in our DFT code, once with HSE06 and twice with dielectric-dependent PBE0, 6 runs (92 atoms): 270 to 587 s each on 16 vCPUs (AMD EPYC, Intel Xeon).", "melt and quench of the insulator on the channel with PET-MAD, 10 runs (220 atoms): 519 to 2,746 s each on 16 vCPUs (AMD EPYC, Intel Xeon).", "r²SCAN relaxation of the stack in our DFT code, 10 runs (220 atoms): 257 to 1,021 s each on 16 vCPUs (AMD EPYC, Intel Xeon)."]}